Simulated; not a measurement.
{"formula": "Sr5(PO4)3F", "space_group": "P6_3/m", "property": "vacancy", "of": {"defect": "Sr vacancy", "site": ["Sr", "4f", "1/3", "2/3", -0.0003], "charge": 0}, "method": {"name": "r²SCAN supercell, relaxed in a fixed cell", "program": "dft", "known_error": "In 25 pure metals the vacancy's energy was 0.3 eV from the measured one on average and up to 1.1 eV off, and five vacancies other than O's in compounds with a gap were 0.2 to 1.1 eV too low; no alloy or metallic compound was checked, and of magnetic compounds only two oxides, whose O vacancies were 0.3 and 0.9 eV too high."}, "notes": ["It is in a supercell of 126 atoms that repeats every 12.2 Å.", "In the compound the chemical potential of Sr is at most its element's, and wherever it is lower, the vacancy costs less by as much.", "Only the neutral defect was calculated, though in a crystal with a gap a charged one may cost less.", "An element's sites are numbered in the order in which the structure lists them.", "The remaining notes are on the crystal's structure and ground state.", "The gap in r²SCAN is typically 20 to 30% too narrow, by our tests."], "caution": "Some of these results are doubtful; see the notes after them.", "values": {"formation_energy_with_its_atom_put_in_its_element_eV": 11.24, "the_same_with_no_atom_moved_eV": 11.82, "element_as": "fcc Sr (space group Fm-3m, ferromagnetic in r²SCAN, unlike the real metal; the moments lower that metal by about 8 meV per Sr atom)", "change_of_net_moment_muB": 2.0}, "structure": {"cell": {"a": 9.725, "c": 7.299}, "sites": [["Sr", "4f", "1/3", "2/3", -0.0003], ["Sr", "6h", 0.0143, 0.2545, 0.25], ["P", "6h", 0.4001, 0.3679, 0.25], ["O", "6h", 0.1494, 0.6688, 0.25], ["O", "6h", 0.5362, 0.1197, 0.25], ["O", "12i", 0.0845, 0.3448, 0.5789], ["F", "2a", 0, 0, 0.25]], "relaxed_in": "r²SCAN", "starting_structure": "a measured one from the Crystallography Open Database"}, "ground_state": {"method": "r²SCAN", "program": "dft", "energy_above_hull_meV_per_atom": 0, "magnetic_order": "none"}, "notes_on_the_results": {"notes": ["Of the sites that DFT relaxed, the cheapest is Sr1.", "Relaxing moves the nearest atoms: 9 O by up to 0.23 Å outwards.", "The crystal's gap in r²SCAN is 6.06 eV, and the vacancy leaves 2.0 empty states about 0.1 eV above the valence band. Its filled levels lie up to about 0.1 eV above the valence band.", "Many real oxides, nitrides and halides trap a hole on one or two anions beside a cation's vacancy, and a functional without exact exchange tends to spread it. So such a vacancy's empty levels may lie much deeper in the gap, and nothing here shows that it is a shallow acceptor.", "A learned potential (PET-OMat) gave DFT its first guesses, and found no other low minimum by pushing the atoms around this vacancy. Eight further starting structures for DFT had a new bond between two of the vacancy's anions. Those gave no clearly lower form. Also relaxed: Sr1 from a starting structure with bonded anions, 0.55 eV higher (its largest move is O's 1.52 Å and its shortest new contact is O–O at 1.50 Å); Sr2 from its first guess, 0.63 eV higher (its largest move is F's 1.01 Å and its shortest new contact is F–O at 3.17 Å); Sr1 from a starting structure with bonded anions, 0.85 eV higher (its largest move is O's 1.53 Å and its shortest new contact is O–O at 1.49 Å); Sr2 from a starting structure with bonded anions, 1.27 eV higher; Sr2 from a starting structure with bonded anions, 1.73 eV higher; Sr2 from a starting structure with bonded anions, 1.91 eV higher."]}, "run_times": {"this_property": ["The learned potential PET-OMat, relaxations of a supercell with a vacancy (125 atoms, 2 defect positions): 3.9 min on 16 vCPUs (AMD EPYC).", "r²SCAN relaxation in a fixed cell, 18 runs (4 k-points): from 31 s (125 atoms, 5 steps) to 2.6 min (125 atoms, spin-polarised, 8 steps) on 16 vCPUs, summing to 29 min.", "r²SCAN single point, 38 runs: from 15 s (42 atoms, 81 k-points) to 2.6 min (125 atoms, 3×3×3 k-mesh, spin-polarised) on 16 vCPUs, summing to 45 min.", "r²SCAN single point (42 atoms, 12 k-points): 13 s on 4 vCPUs (AMD EPYC).", "Together these used 21 vCPU-hours.", "Its runs, timed or not, include those on the perfect crystal, but not any shared ones behind its element's energy."]}}